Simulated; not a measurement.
{"material": "amorphous Al₀.₅Si₀.₅O₁.₂₇N₀.₃₂ on monolayer MoSe₂", "family": "amorphous insulators on monolayer channels", "design": {"channel": "MoSe2", "host": "Si", "guest": "Al", "share": 0.5, "nitrogen": 0.2}, "what": "one periodic stack of amorphous Al₀.₅Si₀.₅O₁.₂₇N₀.₃₂ and monolayer MoSe₂, with two interfaces", "formula": "Al28Mo12H8N18O75Se24Si28", "method": "A stack is periodic, with one perfect trigonal prismatic sheet of 12 formula units between the two faces of a film of the insulator. The film was melted and quenched alone by the learned potential PET-MAD, with every mass set to 25 u, and four hydrogens on each face, which extra anions balance (two H₂O in an oxide). Restraints kept it within 21 Å, the anions apart, and each hydrogen on an anion near its face. That potential, with D3's dispersion, laid the sheet on the film and set the stack's height. Then r²SCAN+rVV10 relaxed its atoms for up to about eight steps at Γ, and r²SCAN at one other k-point lined up the sheet and the film's middle by the potentials at their atoms. The insulator's edges are medians over 6 cells of the glass alone, which PET-MAD quenched and r²SCAN relaxed. They are from PBE0 with 1/ε∞ of exact exchange, in one snapshot of PET-MAD's zero-point and 300 K vibrations. The sheet is cut from the 2H crystal, as r²SCAN+rVV10 relaxes that. Its edges are the free sheet's in HSE06, each moved as spin–orbit coupling moves r²SCAN's. The code is our DFT code, but for the crystal, the spin–orbit shifts and the glass's ε∞, which are VASP's.", "check_against_measurements": {"summary": "This method failed its check, against 20 barriers for holes by photoemission on MoS₂ and WS₂ of one or more layers. A change of insulator was 1.31 eV off (root mean square), where 0.5 was allowed and predicting no change gives 1.28. The values were 1.0 eV off, and the worst, one each of TiO₂ and ZnO, 2.5 eV. Three changes of channel on silica were 0.95 eV off, against 0.57. Six conduction edges by internal photoemission were from 0.4 eV too low to 1.4 eV too high. These figures are from before hydrogen was tethered to the anions in the melt. The channel's gap, which the barrier for electrons subtracts, is unchecked, as are the density, the permittivity and the bonds.", "properties": {}}, "caveats": ["The barriers rest on the dipoles of the film's faces, which the potential and the assumed amount of hydrogen set, and the standard errors leave that out. The potential feels no long-range field, and nothing keeps a film unpolarised. So a stack's barriers are for the film's middle, between faces whose own can differ by 2 eV. An insulator that is grown on a sheet may meet it quite differently, and its screening of the sheet's gap isn't included.", "A stack has a gap if r²SCAN gives it over 0.3 eV at its one k-point. The others are averaged in, and the mean is unsound if they are the majority.", "By our own rule, a cell is partly crystallised if its cations' strongest Bragg peak is over half a perfect crystal's. Glassy ones have 0.15 to 0.4 of it, and some lie between.", "The hybrid's gaps of these glasses can miss those of real films by about 2 eV either way. Silica's is 9.9 eV against a measured 8.9 (Afanas'ev and Stesmans, 2000).", "The quick quench leaves defects in some films, such as molecules of water, or silicon with under four anions."], "this_stack": {"electron_barrier_ev": 1.65, "hole_barrier_ev": 3.442, "r2scan_gap_at_one_k_point_ev": 1.811}, "mean_of_all_stacks": {"electron_barrier_ev": 1.979, "hole_barrier_ev": 3.114, "percent_with_a_gap": 93.75}, "partly_crystallised": false, "strongest_bragg_peak_of_the_cations": 0.197, "closest_pair_across_without_hydrogen": {"atoms": "Se–O", "angstrom": 3.05}, "hydrogens_on_no_anion": 0, "oxygens_with_two_or_more_hydrogens": 1, "silicons_with_under_four_anions": 1, "quench_ps": 14.7, "structure_from_learned_potential": {"lattice_angstrom": [[11.46, 0.0, 0.0], [-5.73, 9.924, 0.0], [0.0, 0.0, 27.072]], "sites_fractional": [["Mo", 0.1647, 0.6625, 0.0655], ["Se", 0.8324, 0.3297, 0.0045], ["Se", 0.8313, 0.3307, 0.1266], ["Mo", 0.3319, 0.9963, 0.0656], ["Se", 0.9985, 0.6628, 0.0038], ["Se", 0.9981, 0.6631, 0.1259], ["Mo", 0.1652, 0.1624, 0.0659], ["Se", 0.8304, 0.8291, 0.0038], ["Se", 0.83, 0.8297, 0.1251], ["Mo", 0.3315, 0.4976, 0.0667], ["Se", 0.9993, 0.1639, 0.0046], ["Se", 0.9979, 0.1615, 0.1263], ["Mo", 0.498, 0.8294, 0.0656], ["Se", 0.1645, 0.4952, 0.0052], ["Se", 0.164, 0.4969, 0.1275], ["Mo", 0.5008, 0.3303, 0.0666], ["Se", 0.1656, 0.9973, 0.0042], ["Se", 0.1644, 0.9949, 0.1264], ["Mo", 0.6634, 0.662, 0.0653], ["Se", 0.3347, 0.3314, 0.0069], ["Se", 0.3319, 0.3294, 0.1275], ["Mo", 0.8308, 0.9966, 0.0649], ["Se", 0.4963, 0.6621, 0.0044], ["Se", 0.4987, 0.6641, 0.1272], ["Mo", 0.6651, 0.1631, 0.0656], ["Se", 0.3314, 0.8294, 0.0044], ["Se", 0.331, 0.8295, 0.1269], ["Mo", 0.8316, 0.497, 0.0653], ["Se", 0.4988, 0.1637, 0.0048], ["Se", 0.4985, 0.1621, 0.127], ["Mo", 0.9982, 0.8294, 0.0648], ["Se", 0.6644, 0.4959, 0.0043], ["Se", 0.6666, 0.4983, 0.1271], ["Mo", 0.9984, 0.3299, 0.0661], ["Se", 0.6641, 0.9964, 0.0041], ["Se", 0.6649, 0.9964, 0.1264], ["O", 0.3282, 0.7411, 0.6208], ["Si", 0.3244, 0.0592, 0.479], ["Al", 0.9635, 0.401, 0.805], ["O", 0.3049, 0.9737, 0.5298], ["O", 0.1355, 0.4954, 0.5864], ["Si", 0.3136, 0.4381, 0.4093], ["Si", 0.65, 0.4791, 0.3839], ["O", 0.9884, 0.8553, 0.8792], ["Al", 0.6459, 0.8429, 0.7], ["O", 0.9005, 0.2765, 0.5482], ["O", 0.8316, 0.0442, 0.5778], ["Al", 0.8279, 0.242, 0.6088], ["O", 0.3771, 0.2872, 0.2832], ["O", 0.5376, 0.2734, 0.6926], ["Si", 0.9436, 0.135, 0.6932], ["O", 0.0131, 0.2021, 0.3177], ["O", 0.8975, 0.7618, 0.786], ["N", 0.2533, 0.3203, 0.4525], ["O", 0.1082, 0.4953, 0.7597], ["N", 0.0625, 0.2428, 0.7355], ["O", 0.6804, 0.6136, 0.3573], ["O", 0.381, 0.981, 0.7652], ["Al", 0.5579, 0.1866, 0.6352], ["O", 0.7714, 0.8939, 0.8399], ["O", 0.1396, 0.4753, 0.4941], ["Al", 0.6903, 0.3513, 0.734], ["Al", 0.3141, 0.0053, 0.5915], ["O", 0.6751, 0.1865, 0.7336], ["O", 0.8018, 0.2256, 0.3893], ["O", 0.7656, 0.513, 0.7056], ["Al", 0.3494, 0.282, 0.6015], ["Si", 0.4257, 0.8687, 0.7665], ["Si", 0.9207, 0.7543, 0.271], ["Si", 0.1421, 0.5482, 0.4391], ["Si", 0.1255, 0.1593, 0.4603], ["Si", 0.201, 0.3928, 0.8692], ["O", 0.2226, 0.5256, 0.6749], ["Al", 0.119, 0.1782, 0.3552], ["O", 0.5979, 0.8758, 0.5413], ["Si", 0.7842, 0.4761, 0.5834], ["N", 0.2161, 0.0966, 0.3524], ["O", 0.2174, 0.5033, 0.4006], ["Si", 0.5812, 0.6107, 0.4674], ["O", 0.621, 0.0397, 0.3123], ["O", 0.457, 0.564, 0.4285], ["Al", 0.0202, 0.4545, 0.5406], ["N", 0.6113, 0.5066, 0.7859], ["Si", 0.6229, 0.8331, 0.8228], ["N", 0.7659, 0.4257, 0.3698], ["Al", 0.0358, 0.7676, 0.6317], ["O", 0.2088, 0.3964, 0.2677], ["O", 0.4902, 0.4345, 0.6279], ["O", 0.7462, 0.3424, 0.6195], ["O", 0.9316, 0.6254, 0.2858], ["O", 0.1793, 0.0556, 0.4684], ["O", 0.658, 0.1066, 0.6014], ["O", 0.5095, 0.8636, 0.4567], ["O", 0.0005, 0.8173, 0.2186], ["O", 0.7687, 0.7217, 0.2647], ["N", 0.664, 0.6857, 0.6949], ["Al", 0.5942, 0.5303, 0.5784], ["O", 0.5816, 0.7328, 0.7741], ["Si", 0.1873, 0.5969, 0.632], ["O", 0.8498, 0.1863, 0.7946], ["Al", 0.4227, 0.3929, 0.7947], ["Si", 0.0076, 0.1928, 0.795], ["O", 0.4711, 0.546, 0.2864], ["N", 0.0542, 0.1855, 0.5112], ["O", 0.9959, 0.0413, 0.666], ["O", 0.0158, 0.0606, 0.8078], ["Al", 0.6795, 0.2096, 0.336], ["O", 0.4989, 0.3565, 0.3807], ["Al", 0.7907, 0.5697, 0.8017], ["Si", 0.4433, 0.8591, 0.6532], ["N", 0.4766, 0.8407, 0.7115], ["O", 0.7329, 0.3296, 0.4652], ["Si", 0.5674, 0.5964, 0.7452], ["O", 0.3027, 0.3549, 0.5588], ["Si", 0.7711, 0.6339, 0.6734], ["O", 0.0472, 0.5729, 0.8315], ["N", 0.1524, 0.9439, 0.624], ["O", 0.8628, 0.5935, 0.8627], ["O", 0.4308, 0.9931, 0.6392], ["O", 0.5189, 0.7598, 0.8661], ["O", 0.2172, 0.7069, 0.4415], ["Al", 0.3725, 0.8495, 0.4265], ["O", 0.4447, 0.2147, 0.486], ["Al", 0.1989, 0.4242, 0.7243], ["O", 0.6499, 0.4224, 0.5472], ["O", 0.9185, 0.2314, 0.6561], ["O", 0.5048, 0.155, 0.3402], ["Si", 0.6061, 0.909, 0.3447], ["Al", 0.8838, 0.4748, 0.311], ["O", 0.3537, 0.9888, 0.4334], ["O", 0.0077, 0.8735, 0.3124], ["Al", 0.4314, 0.982, 0.3222], ["Al", 0.3092, 0.0776, 0.756], ["Si", 0.1439, 0.0531, 0.6657], ["O", 0.2034, 0.2769, 0.9026], ["O", 0.1506, 0.9863, 0.7249], ["Si", 0.7249, 0.0908, 0.7572], ["N", 0.7477, 0.318, 0.2787], ["Al", 0.9212, 0.8974, 0.8296], ["O", 0.0096, 0.4316, 0.3129], ["Al", 0.3599, 0.6375, 0.8489], ["N", 0.3996, 0.4616, 0.7329], ["O", 0.4507, 0.8715, 0.3655], ["O", 0.7257, 0.9586, 0.3833], ["Si", 0.3425, 0.4046, 0.2924], ["Al", 0.0226, 0.8119, 0.7399], ["Si", 0.6442, 0.8928, 0.482], ["O", 0.2384, 0.5383, 0.8922], ["O", 0.9802, 0.4716, 0.4298], ["Si", 0.1533, 0.6448, 0.7849], ["O", 0.2821, 0.3616, 0.3541], ["Al", 0.6022, 0.3513, 0.4856], ["N", 0.2715, 0.9141, 0.2964], ["O", 0.0177, 0.1281, 0.4118], ["N", 0.7732, 0.6069, 0.6107], ["O", 0.9588, 0.2883, 0.2336], ["O", 0.9328, 0.7594, 0.6827], ["O", 0.9169, 0.5212, 0.5517], ["Al", 0.2053, 0.3598, 0.5133], ["Al", 0.6321, 0.6686, 0.3039], ["O", 0.6476, 0.5116, 0.4489], ["O", 0.3456, 0.4641, 0.833], ["N", 0.7835, 0.015, 0.7185], ["O", 0.4333, 0.1841, 0.595], ["N", 0.2718, 0.2113, 0.6627], ["Si", 0.1694, 0.9555, 0.3205], ["O", 0.5455, 0.5758, 0.5251], ["Al", 0.3956, 0.2228, 0.3406], ["Si", 0.8238, 0.3682, 0.4166], ["N", 0.3199, 0.7276, 0.8002], ["N", 0.7874, 0.051, 0.4786], ["Al", 0.4273, 0.3508, 0.6873], ["O", 0.1156, 0.7364, 0.7517], ["O", 0.5971, 0.8747, 0.6347], ["N", 0.0608, 0.3227, 0.8352], ["O", 0.5974, 0.7968, 0.3104], ["O", 0.8152, 0.4238, 0.7857], ["O", 0.0769, 0.646, 0.6402], ["Si", 0.6698, 0.9718, 0.5865], ["O", 0.3611, 0.2236, 0.7858], ["Si", 0.8961, 0.1327, 0.5251], ["O", 0.5942, 0.9562, 0.7945], ["O", 0.6778, 0.7725, 0.4666], ["Si", 0.0503, 0.334, 0.2845], ["Al", 0.8424, 0.0979, 0.4137], ["H", 0.9672, 0.2242, 0.2132], ["H", 0.6715, 0.3274, 0.2634], ["H", 0.7855, 0.2837, 0.2518], ["H", 0.9422, 0.8284, 0.1958], ["H", 0.9602, 0.5929, 0.8518], ["H", 0.8992, 0.6841, 0.8778], ["H", 0.0256, 0.914, 0.9072], ["H", 0.2725, 0.3037, 0.9277]]}, "structure_after_r2scan": {"lattice_angstrom": [[11.46, 0.0, 0.0], [-5.73, 9.924, 0.0], [0.0, 0.0, 27.072]], "sites_fractional": [["Mo", 0.1537, 0.6295, 0.066], ["Se", 0.8216, 0.2971, 0.0047], ["Se", 0.8198, 0.2969, 0.1273], ["Mo", 0.3215, 0.9634, 0.0655], ["Se", 0.9879, 0.63, 0.0042], ["Se", 0.9877, 0.6307, 0.1275], ["Mo", 0.1541, 0.1296, 0.0659], ["Se", 0.8196, 0.7958, 0.0045], ["Se", 0.8197, 0.7961, 0.1263], ["Mo", 0.3205, 0.4641, 0.0667], ["Se", 0.9874, 0.1304, 0.0046], ["Se", 0.9871, 0.1285, 0.1271], ["Mo", 0.4875, 0.7963, 0.0657], ["Se", 0.1532, 0.4623, 0.0053], ["Se", 0.1536, 0.4638, 0.1282], ["Mo", 0.4894, 0.2966, 0.0667], ["Se", 0.1543, 0.9636, 0.0041], ["Se", 0.1558, 0.9638, 0.1266], ["Mo", 0.6526, 0.6287, 0.0659], ["Se", 0.3235, 0.2976, 0.0066], ["Se", 0.321, 0.2964, 0.1279], ["Mo", 0.8199, 0.9633, 0.0656], ["Se", 0.4862, 0.629, 0.0045], ["Se", 0.4875, 0.6305, 0.1278], ["Mo", 0.654, 0.1296, 0.0658], ["Se", 0.3206, 0.7958, 0.0043], ["Se", 0.3208, 0.7966, 0.1272], ["Mo", 0.8213, 0.4643, 0.0659], ["Se", 0.4884, 0.1306, 0.0045], ["Se", 0.4877, 0.1286, 0.1277], ["Mo", 0.9879, 0.7965, 0.0656], ["Se", 0.654, 0.4627, 0.0047], ["Se", 0.6552, 0.464, 0.1279], ["Mo", 0.9875, 0.2967, 0.0665], ["Se", 0.6537, 0.9631, 0.0041], ["Se", 0.6539, 0.963, 0.1272], ["O", 0.3352, 0.7654, 0.6218], ["Si", 0.3303, 0.0625, 0.4796], ["Al", 0.9713, 0.4261, 0.8053], ["O", 0.3117, 0.9824, 0.5318], ["O", 0.1522, 0.5237, 0.5828], ["Si", 0.3154, 0.4366, 0.4072], ["Si", 0.6502, 0.474, 0.3816], ["O", 0.9797, 0.8641, 0.8792], ["Al", 0.6494, 0.8575, 0.7023], ["O", 0.9109, 0.2813, 0.5481], ["O", 0.8398, 0.0476, 0.5783], ["Al", 0.825, 0.243, 0.6061], ["O", 0.3727, 0.2784, 0.2819], ["O", 0.5473, 0.2987, 0.6933], ["Si", 0.9466, 0.1502, 0.6933], ["O", 0.0155, 0.1991, 0.3158], ["O", 0.9022, 0.7804, 0.7855], ["N", 0.2552, 0.3191, 0.4506], ["O", 0.1156, 0.5173, 0.7587], ["N", 0.0631, 0.2615, 0.7355], ["O", 0.6836, 0.6098, 0.3554], ["O", 0.386, 0.004, 0.7655], ["Al", 0.5609, 0.2079, 0.6371], ["O", 0.7755, 0.9146, 0.8379], ["O", 0.1352, 0.4691, 0.4918], ["Al", 0.7011, 0.367, 0.7327], ["Al", 0.3241, 0.0229, 0.5927], ["O", 0.6819, 0.2021, 0.7317], ["O", 0.804, 0.222, 0.3891], ["O", 0.7758, 0.5348, 0.7091], ["Al", 0.3482, 0.2949, 0.603], ["Si", 0.4286, 0.89, 0.7668], ["Si", 0.9192, 0.7517, 0.2711], ["Si", 0.1424, 0.546, 0.4374], ["Si", 0.1284, 0.1572, 0.4588], ["Si", 0.2025, 0.4132, 0.8698], ["O", 0.2283, 0.54, 0.6727], ["Al", 0.1202, 0.1764, 0.3541], ["O", 0.6119, 0.8647, 0.5431], ["Si", 0.7848, 0.4809, 0.584], ["N", 0.2155, 0.0924, 0.3531], ["O", 0.2192, 0.5023, 0.3991], ["Si", 0.5829, 0.608, 0.4648], ["O", 0.6182, 0.0321, 0.314], ["O", 0.4595, 0.5631, 0.4258], ["Al", 0.026, 0.4607, 0.5407], ["N", 0.6145, 0.5311, 0.7876], ["Si", 0.6263, 0.8522, 0.8218], ["N", 0.7626, 0.416, 0.3674], ["Al", 0.051, 0.7879, 0.6338], ["O", 0.2112, 0.3944, 0.2657], ["O", 0.4891, 0.4488, 0.6275], ["O", 0.7431, 0.3437, 0.6199], ["O", 0.9198, 0.6161, 0.2835], ["O", 0.1845, 0.0556, 0.4679], ["O", 0.6608, 0.1084, 0.5933], ["O", 0.5095, 0.8587, 0.4615], ["O", 0.0046, 0.8165, 0.2201], ["O", 0.7711, 0.7299, 0.2644], ["N", 0.6691, 0.7011, 0.6946], ["Al", 0.5953, 0.5358, 0.5772], ["O", 0.5899, 0.7583, 0.7712], ["Si", 0.1968, 0.6165, 0.6306], ["O", 0.8511, 0.1999, 0.7957], ["Al", 0.4267, 0.4147, 0.7959], ["Si", 0.0098, 0.2122, 0.7955], ["O", 0.4759, 0.5384, 0.2838], ["N", 0.0576, 0.1833, 0.5097], ["O", 0.0017, 0.0581, 0.6664], ["O", 0.0226, 0.0822, 0.8088], ["Al", 0.6783, 0.205, 0.3355], ["O", 0.4981, 0.3543, 0.3783], ["Al", 0.7931, 0.5869, 0.7994], ["Si", 0.4532, 0.8813, 0.6541], ["N", 0.482, 0.862, 0.7124], ["O", 0.7392, 0.3319, 0.4647], ["Si", 0.5719, 0.6153, 0.7453], ["O", 0.2956, 0.3606, 0.5598], ["Si", 0.7754, 0.6482, 0.6731], ["O", 0.0502, 0.5962, 0.8301], ["N", 0.164, 0.9638, 0.6262], ["O", 0.8527, 0.6116, 0.8637], ["O", 0.4448, 0.0182, 0.6409], ["O", 0.5233, 0.7758, 0.8648], ["O", 0.2189, 0.7044, 0.4427], ["Al", 0.3755, 0.8471, 0.4297], ["O", 0.4504, 0.2183, 0.4852], ["Al", 0.2019, 0.4425, 0.7239], ["O", 0.653, 0.4269, 0.5467], ["O", 0.9162, 0.2405, 0.6549], ["O", 0.5038, 0.1504, 0.3402], ["Si", 0.6046, 0.9031, 0.3468], ["Al", 0.8818, 0.4669, 0.3076], ["O", 0.3596, 0.988, 0.4355], ["O", 0.0056, 0.8645, 0.3149], ["Al", 0.4298, 0.9758, 0.3254], ["Al", 0.312, 0.099, 0.7573], ["Si", 0.1499, 0.071, 0.6674], ["O", 0.2002, 0.2954, 0.9032], ["O", 0.1526, 0.0048, 0.7266], ["Si", 0.7297, 0.1065, 0.7574], ["N", 0.7463, 0.3068, 0.2765], ["Al", 0.9248, 0.9177, 0.8289], ["O", 0.0098, 0.4274, 0.3096], ["Al", 0.3609, 0.6582, 0.85], ["N", 0.4036, 0.4821, 0.7335], ["O", 0.4521, 0.868, 0.3692], ["O", 0.7257, 0.9542, 0.385], ["Si", 0.3436, 0.4, 0.2903], ["Al", 0.0259, 0.829, 0.7393], ["Si", 0.649, 0.8883, 0.4829], ["O", 0.2383, 0.5582, 0.8926], ["O", 0.9821, 0.4736, 0.4259], ["Si", 0.1574, 0.6658, 0.7847], ["O", 0.2827, 0.3596, 0.3521], ["Al", 0.6085, 0.3539, 0.4852], ["N", 0.2678, 0.902, 0.3011], ["O", 0.0185, 0.1252, 0.4109], ["N", 0.7684, 0.6075, 0.6115], ["O", 0.961, 0.2801, 0.2311], ["O", 0.9378, 0.7756, 0.6812], ["O", 0.9178, 0.521, 0.5534], ["Al", 0.2054, 0.359, 0.5107], ["Al", 0.6327, 0.6658, 0.303], ["O", 0.6493, 0.5089, 0.4468], ["O", 0.3473, 0.4839, 0.834], ["N", 0.7891, 0.0296, 0.7198], ["O", 0.4367, 0.2018, 0.5958], ["N", 0.2777, 0.2286, 0.6656], ["Si", 0.1671, 0.9484, 0.3228], ["O", 0.5444, 0.5721, 0.5223], ["Al", 0.3942, 0.2174, 0.3394], ["Si", 0.8254, 0.3657, 0.4149], ["N", 0.324, 0.7504, 0.8009], ["N", 0.7892, 0.049, 0.4795], ["Al", 0.4331, 0.372, 0.6883], ["O", 0.1226, 0.7568, 0.7493], ["O", 0.6034, 0.8901, 0.6362], ["N", 0.0633, 0.3439, 0.8348], ["O", 0.5888, 0.7862, 0.3136], ["O", 0.8173, 0.4385, 0.7862], ["O", 0.0827, 0.6601, 0.6404], ["Si", 0.6768, 0.9743, 0.5851], ["O", 0.3653, 0.2449, 0.7871], ["Si", 0.9015, 0.1336, 0.5252], ["O", 0.5974, 0.9758, 0.7946], ["O", 0.6821, 0.7698, 0.4643], ["Si", 0.052, 0.3298, 0.2818], ["Al", 0.8437, 0.0951, 0.4141], ["H", 0.9711, 0.2165, 0.2109], ["H", 0.6696, 0.3137, 0.2604], ["H", 0.785, 0.2707, 0.2507], ["H", 0.9714, 0.8678, 0.2032], ["H", 0.9379, 0.6063, 0.8599], ["H", 0.8927, 0.7082, 0.8765], ["H", 0.0028, 0.9092, 0.9106], ["H", 0.2692, 0.3151, 0.9277]]}, "definitions": "The barrier for holes is the channel's valence edge less the insulator's, and that for electrons is the insulator's conduction edge less the channel's. By our own rule, the glass's valence edge passes over one filled level for every 20 anions, which in oxides usually puts it 0.2 to 0.7 eV under the highest, and with nitrogen can put it further. Its conduction edge passes over up to as many empty levels that are spread over fewer than ten atoms.", "run_times": ["r²SCAN and HSE06 on the channel in our DFT code, 2 runs (3 to 12 atoms): 10 to 58 s each on 16 vCPUs (AMD EPYC).", "melt, quench and vibrations of the glass with PET-MAD, 6 runs (124 atoms): 2,225 to 3,241 s each on 4 vCPUs (AMD EPYC).", "r²SCAN relaxation of the glass in our DFT code, 6 runs (124 atoms): 115 to 308 s each on 16 vCPUs (AMD EPYC, Intel Xeon).", "levels of the glass in our DFT code, once with HSE06 and twice with dielectric-dependent PBE0, 6 runs (124 atoms): 202 to 381 s each on 16 vCPUs (AMD EPYC, Intel Xeon).", "melt and quench of the film with PET-MAD, 16 runs (157 atoms): 2,456 to 3,215 s each on 4 vCPUs (AMD EPYC).", "relaxation of the sheet on the film with PET-MAD and D3, 16 runs (193 atoms): 375 to 791 s each on 4 vCPUs (AMD EPYC).", "r²SCAN+rVV10 relaxation of the stack in our DFT code, 16 runs (193 atoms): 83 to 189 s each on 16 vCPUs (AMD EPYC, Intel Xeon)."]}